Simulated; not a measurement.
{"formula": "La2Mg4RhPd", "space_group": "Amm2", "property": "orbital make-up of the electronic states", "method": {"name": "r²SCAN, with Löwdin's projections of the states", "program": "our DFT code", "known_error": "In our tests on 61 crystals, our DFT code and VASP agreed within 0.05 eV on a centre and 1 point on a share nine times in ten, but another choice of orbitals often changes a share by 10 to 60% of itself, and typically moves a centre by 0.1 eV, or by 0.3 for an early metal's d and 0.7 for a metal's p."}, "notes": ["Our DFT code projects the states on free atoms' orbitals, made orthogonal by Löwdin's method, and our own script averages over energy, so counts and shares are approximate.", "A shell's centre is the mean energy of the middle 80% of its filled states, over all its element's atoms, and its marks are the means around their 10% and 90% points. Its count includes its share of the bonds, so a formally empty shell has one too.", "Energies are from the Fermi level, and states are counted down to −12 eV, or −17 for La 5d. A shell may have gaps between its marks, so its centre is a mean and needn't be a level. Weight in a distant band can pull a mark far out, and the centre too.", "Densities of states are of both spins, and are converged to about 5%, except beside narrow peaks and in dips. Those at the Fermi level are averaged over about 0.1 eV, so beside a steep edge they take in its tail.", "The d shell of La is wide enough to take in part of the neighbours' states, so its weight in the filled states and at the Fermi level can be too high.", "The f shell of La is empty in the free atom, so its count is mixed in from other states, and its weight in the filled states and at the Fermi level depends much on the projection."], "caution": "Some of these results are doubtful; see the notes after them.", "structure": {"cell": {"a": 8.238, "b": 4.384, "c": 10.369}, "sites": [["La", "2a", 0, 0, 0], ["La", "2b", 0.5, 0, 0.112], ["Mg", "4c", 0.1926, 0, 0.7102], ["Mg", "4c", 0.3007, 0, 0.3956], ["Rh", "2a", 0, 0, 0.2582], ["Pd", "2b", 0.5, 0, 0.8318]], "relaxed_in": "r²SCAN", "starting_structure": "a calculated one from the Open Quantum Materials Database"}, "values": {"filled_shells": {"La 5d": {"electrons_per_atom": 2.6, "centre_eV": -1.83, "lower_mark_eV": -3.8, "upper_mark_eV": -0.2}, "La 4f": {"electrons_per_atom": 0.2, "centre_eV": -1.51, "lower_mark_eV": -3.3, "upper_mark_eV": -0.2}, "Rh 4d": {"electrons_per_atom": 8.7, "centre_eV": -2.25, "lower_mark_eV": -3.0, "upper_mark_eV": -1.3}, "Pd 4d": {"electrons_per_atom": 9.5, "centre_eV": -3.37, "lower_mark_eV": -3.9, "upper_mark_eV": -2.6}}, "states_at_the_fermi_level_per_eV_per_atom": 0.6, "mean_states_per_eV_per_atom_in_ranges_from_the_fermi_level": {"−1.5 to 0 eV": 0.55, "−0.3 to 0 eV": 0.65, "0 to 0.3 eV": 0.54, "0 to 1.5 eV": 0.6}, "shares_at_the_fermi_level_percent": {"La 5d": 45, "Rh 4d": 7, "La 4f": 5, "Pd 4d": 2, "the rest": 41}, "states_at_the_fermi_level_per_eV_per_atom_of_its_element": {"La 5d": 1.08, "La 4f": 0.11, "Rh 4d": 0.34, "Pd 4d": 0.11}}, "ground_state": {"method": "r²SCAN", "program": "our DFT code", "energy_above_hull_meV_per_atom": 0, "magnetic_order": "none"}, "notes_on_the_results": {"notes": ["Within 1.5 eV of the Fermi level the density of states, per eV and atom and averaged over about 0.1 eV, is highest (0.81) at +1.15 eV. Within 1.5 eV of the Fermi level it is lowest (0.36) at −1.20 eV.", "The rest of the states lies in shells that aren't named, such as most elements' outer s, or in no orbital, as between the atoms. At the Fermi level it is so large that the named shells are a poor description. Most metals' empty p shells aren't projected on, so their neighbours' counts and shares take in part of that weight."]}, "run_times": {"this_property": ["Our DFT code, r²SCAN single point with density of states (8 atoms, 405 k-points, 2,048-point k-mesh for the density of states): 49 s on 16 vCPUs (AMD EPYC)."]}}